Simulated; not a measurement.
{"formula": "La2TeS2", "space_group": "Immm", "property": "band gap", "method": {"name": "HSE06, without phonons or spin–orbit coupling, but for the values that name the coupling", "program": "dft", "known_error": "In our tests on 150 semiconductors to which it gave 1 to 4 eV, HSE06 missed the measured gap by 0.3 eV on average, and was up to about 1 eV too narrow in ionic ones."}, "notes": ["HSE06's band edges were sought on its k-mesh, at points where the ground state's bands lie at or near their edges, and where its own levels pointed to a narrower gap. So a place that symmetry doesn't fix is usually taken from those bands, and is only rough.", "The change that spin–orbit coupling makes to the gap is from HSE06 made self-consistent with it.", "Coordinates of k are in the reciprocal axes of the conventional cell."], "values": {"band_gap_eV": 2.73, "gap_type": "indirect", "valence_top_at": "near k = (0.43, 0, 0.08)", "conduction_bottom_at": "zone-boundary point k = (0, 0, 1)", "least_direct_gap_eV": 3.0, "least_direct_gap_at": "zone-boundary point k = (0, 0, 1)", "band_gap_with_spin_orbit_eV": 2.69, "least_direct_gap_with_spin_orbit_eV": 2.87}, "structure": {"cell": {"a": 4.492, "b": 5.508, "c": 14.428}, "sites": [["La", "4i", 0, 0, 0.1619], ["Te", "2b", 0, 0.5, 0.5], ["S", "4j", 0.5, 0, 0.286]], "relaxed_in": "r²SCAN+rVV10", "starting_structure": "a calculated one from the Alexandria database"}, "ground_state": {"method": "r²SCAN+rVV10", "program": "dft", "energy_above_hull_meV_per_atom": 106, "band_gap_eV": 2.28, "band_gap_with_spin_orbit_eV": 2.25, "magnetic_order": "none"}, "notes_on_the_results": {"notes": ["The remaining notes are on the crystal's structure and ground state.", "The crystal lies 106 meV per atom above another structure of this formula, one built by analogy with a form of Nd₂TeS₂, in space group P-3m1."]}, "run_times": {"this_property": ["HSE06 single point with band energies, 2 runs (5 atoms): 10 s (32 k-points, bands at 1 k-point) and 15 s (48 k-points, bands at 6 k-points) on 16 vCPUs (Intel Xeon).", "HSE06+SOC single point with band energies (5 atoms, 32 k-points, bands at 1 k-point): 61 s on 16 vCPUs (Intel Xeon).", "Together these used 23 vCPU-minutes."]}}